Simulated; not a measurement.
{"material": "A free film of polar orthorhombic (Pca2₁) ZrO2 with (010) faces, 3 layers of cations thick, at its crystal's own lattice, bare", "series": ["A free film of polar orthorhombic (Pca2₁) ZrO2 with (010) faces, at its crystal's own lattice, bare. What changes is the thickness.", "A free film of a compound in the phase polar orthorhombic (Pca2₁) with (010) faces, 3 layers of cations thick, at its crystal's own lattice, bare. What changes is the compound.", "A free film of ZrO2 with faces that come from the fluorite cube's {100}, 3 layers of cations thick, at its crystal's own lattice, bare. What changes is the phase and its face."], "method": "Plane-wave PAW DFT in VASP 6.6.1, with static nuclei and a 600 eV cutoff, on a neutral periodic film of Zr6O12 with 14 Å of vacuum and a dipole correction. It was cut from the crystal's r²SCAN+rVV10 structure (indexed on a cell of 5.273, 5.062 and 5.085 Å at 90.0°, 90.0° and 90.0°), with a face of 5.085 × 5.273 Å at 90.0°. Energies are on a 2×2 k-mesh that is shifted off Γ. Levels are on a 2×2 one with Γ, which can miss a band's edge, and so are HSE06's energies, as differences from r²SCAN+rVV10's. One-shot HSE06 is HSE06's energy and levels on r²SCAN+rVV10's orbitals, without self-consistency. There is no vibrational energy, substrate or electrode. The learned potential PET-MAD, with an electrostatic term of ours, relaxed 321 arrangements of a face on 1 cut between the layers of cations, with the inside held, and then 46 whole films. It also relaxed 12 starts made from the forms that like films take at another thickness or strain, in a smaller cell or in a like compound. With steps from PET-MAD, r²SCAN+rVV10 relaxed 5 structures, and this is the lowest that keeps the phase. The others ended +0.02, +0.13, +0.14 and -2.36 eV from it. No larger cell was searched, and no other phase unless this film or a like one fell into it. Every atom was free, with no symmetry. The other functionals' values are single points on that structure and on its crystal's. By our own marks, a film keeps its phase if at most a twentieth of its middle layers' bonds break, as few are new, and as vectors they lie within 0.35 Å of the crystal's on average. A bond that moves by over 1.2 Å counts as broken.", "known_errors": ["r²SCAN+rVV10's bare surface energies, as means over Wulff shapes, against 17 measured on oxides, nearly all by calorimetry on powders: 28% off on average (our mark is 25%), and 7 are too large in size; the changes between them are 79% off (mark 50%), and 37 of 49 go the right way. This missed our marks. The measurements disagree too: monoclinic ZrO2 has 3.45 J/m² by its heat of solution (Radha et al., 2009), and 1.93 by that of adsorbing water (Drazin and Castro, 2015).", "r²SCAN+rVV10's shifts of the outer atoms, against 18 from diffraction on TiO2, Al2O3, MgO and ZnO: 64% off on average (our mark is 40%), and 12 are too large in size; 16 of 18 have the right sign. This missed our marks.", "The crystals' ionisation energies in HSE06, one-shot or self-consistent, against 9 from photoemission on oxides and GaN: 7% off on average (our mark is 10%), and 3 are too large in size; the changes between them are 71% off (mark 50%), and 24 of 27 go the right way. This missed our marks.", "A search with twice the effort, from another seed, found a lower form, by over 0.02 J/m², in 0 of 40 bare films that keep their phase. The largest gain was 0.00 J/m², or 0% of their mean surface energy.", "The records give the forms so found, but a film with no such start may have missed as much.", "In PBEsol, Quantum ESPRESSO's energies for each area differ from VASP's by 1.1% on average, in 82 of our bare films.", "On average over the 319 of our bare ZrO2 films that had both, one-shot HSE06 differs from self-consistent HSE06 by 0.2% in the energy for each area, +0.05 eV (+0.6%) in the ionisation energy and +0.12 eV (+2.4%) in the gap."], "doubts": ["Some of these results are doubtful; see the notes after them."], "thickness_at_the_crystal's_density_nm": 0.76, "r²SCAN+rVV10_phase": "Of the 28 bonds that its middle has as cut, it has broken 0, and it has made 0 new. As vectors they lie 0.28 Å from the crystal's. The coordination there is 6.6. So it keeps its phase. It is only metastable, as another film that was found lies 2.36 eV a cell (394 meV per cation) lower in r²SCAN+rVV10, at the same lattice. Of the 28 bonds that that one's middle has as cut, it has broken 11, and it has made 3 new. As vectors they lie 0.87 Å from the crystal's. The coordination there is 5.6. So it has left its phase, as it was cut. Of the compound's crystals that we calculated, each turned and strained to fit, the nearest to its middle is tetragonal (P4₂/nmc), with the atoms a root-mean-square 0.27 Å off, and the next is cubic P-43m (the rhombohedral R3m phase before any strain), at 0.36 Å. That is no close fit.", "energies": {"about": "The film's energy over that of its crystal, for the area of its two faces, so it's their mean.", "surface_energy_J_per_m2": {"r²SCAN+rVV10": 2.376, "r²SCAN": 2.136, "PBEsol": 1.988, "LDA": 2.239, "one-shot HSE06": 2.01, "HSE06": 2.007, "spread_as_percent_of_the_main_value": 16}, "the_compound's_usual_phase": "monoclinic (P2₁/c)", "the_film's_energy_over_that_phase's_crystal_meV_per_cation": {"r²SCAN+rVV10": 1360.3, "r²SCAN": 1241.7, "PBEsol": 1161.2, "LDA": 1289.2, "one-shot HSE06": 1183.8, "HSE06": 1182.5}, "its_own_crystal's_part_of_that_meV_per_cation": {"r²SCAN+rVV10": 34.8, "r²SCAN": 50.0, "PBEsol": 52.3, "LDA": 40.1, "one-shot HSE06": 62.4, "HSE06": 62.7}}, "r²SCAN+rVV10_stress": {"about": "The film's stress beyond its crystal's, as the mean of its two faces. It's positive where a face would shrink, and x is along the cell's first axis.", "surface_stress_N_per_m": {"xx": -1.05, "yy": -0.5, "xy": -0.45}}, "r²SCAN+rVV10_polarisation": {"cations'_mean_shift_against_the_anions_along_x_y_and_the_normal_A": {"in_the_crystal": [-0.289, 0.0, 0.0], "in_the_film's_middle": [-0.286, -0.057, -0.019]}, "about_that_shift": "The film's is the crystal's, plus the mean change in each middle cation's offset from the centre of the 8 anions that are its nearest in the unstrained crystal. ", "that_shift_in_the_middle_along_the_crystal's_as_percent_of_it": 99}, "levels_eV": {"the_top's_vacuum_over_the_bottom's": {"r²SCAN+rVV10": 0.33, "r²SCAN": 0.33, "PBEsol": 0.3, "LDA": 0.3, "HSE06": 0.35}, "about_the_edges": "Against the vacuum beside each face. The film's own edges are its last filled and first empty levels, wherever in the film they lie. The crystal's edges are those of the bulk, placed by the mean potential at the middle layers' cations, so they leave out surface states and confinement.", "the_film's_own_edges": {"r²SCAN+rVV10": {"top": {"ionisation_energy": 7.35, "electron_affinity": 3.59}, "bottom": {"ionisation_energy": 7.03, "electron_affinity": 3.27}, "gap": 3.76}, "one-shot HSE06": {"top": {"ionisation_energy": 8.1, "electron_affinity": 3.19}, "bottom": {"ionisation_energy": 7.78, "electron_affinity": 2.86}, "gap": 4.92}, "HSE06": {"top": {"ionisation_energy": 8.09, "electron_affinity": 3.29}, "bottom": {"ionisation_energy": 7.74, "electron_affinity": 2.93}, "gap": 4.8}}, "the_crystal's_edges": {"r²SCAN+rVV10": {"top": {"ionisation_energy": 7.79, "electron_affinity": 3.41}, "bottom": {"ionisation_energy": 7.47, "electron_affinity": 3.09}, "gap": 4.38}, "one-shot HSE06": {"top": {"ionisation_energy": 8.54, "electron_affinity": 2.93}, "bottom": {"ionisation_energy": 8.22, "electron_affinity": 2.61}, "gap": 5.61}, "HSE06": {"top": {"ionisation_energy": 8.58, "electron_affinity": 3.07}, "bottom": {"ionisation_energy": 8.23, "electron_affinity": 2.72}, "gap": 5.51}}}, "r²SCAN+rVV10_structure": {"about": "Coordinations are Hoppe's effective ones, with their weighted bond lengths. An anion's charge is Bader's, with its hydrogens'. A face's anions are those down to 1.2 Å under its outer layer of cations.", "space_group_within_0.05_A": "P1", "its_cut_leaves_two_like_faces": false, "the_crystal": {"coordination": 6.8, "bond_A": 2.148, "bader_charge_e": 2.68, "anions": ["4 O on 3 cations at 2.12 Å, -1.33 e", "4 O on 4 cations at 2.19 Å, -1.35 e"]}, "layers_of_cations_from_the_top": {"coordination": [4.4, 6.6, 5.2], "bond_A": [2.02, 2.139, 2.082], "bader_charge_e": [2.57, 2.66, 2.58]}, "spacings_between_them_A": [2.659, 2.32], "their_changes_from_the_crystal's_percent": [-1.6, -1.6], "each_face's_anions_and_any_foreign_ones_inside": {"top": ["2 O on 2 cations at 1.97 Å, -1.21 e", "1 O on 3 cations at 2.20 Å, -1.36 e"], "bottom": ["2 O on 2 cations at 1.99 Å, -1.23 e", "2 O on 4 cations at 2.25 Å, -1.37 e"]}, "cell_A": [[5.085, 0.0, 0.0], [0.0, 5.273, 0.0], [0.0, 0.0, 21.2]], "fractional_positions": {"O": "0.4962 0.2891 0.6699; 0.6131 0.7971 0.6563; 0.1045 0.3802 0.5824; 0.6079 0.1772 0.5565; 0.0757 0.8629 0.5422; 0.5718 0.6700 0.5362; 0.0007 0.2567 0.4501; 0.4953 0.2633 0.4447; 0.9862 0.7307 0.4230; 0.4814 0.7803 0.4176; 0.8944 0.1567 0.3364; 0.4012 0.3516 0.3301", "Zr": "0.7315 0.4844 0.6147; 0.3582 0.0226 0.6144; 0.2239 0.5462 0.4961; 0.7443 0.9625 0.4821; 0.7204 0.4471 0.3797; 0.2324 0.0785 0.3796"}}, "notes_on_the_results": {"doubts": ["Any faces with which it leaves its phase are passed over, so its faces needn't be those that it has at other thicknesses.", "No barrier towards the lower film was calculated, so this one may only rest on a shoulder on the way there."]}, "run_times": ["a crystal's r²SCAN+rVV10 relaxation in VASP, with steps from PET-MAD, 10 runs (12 to 24 atoms): 274 to 1,537 s each on 16 vCPUs (AMD EPYC, Intel Xeon).", "a search of the faces with the learned potential PET-MAD, 2 runs (18 atoms): 191 to 516 s each on 16 vCPUs (Intel Xeon).", "a film's r²SCAN+rVV10 relaxation in VASP, with steps from PET-MAD, 5 runs (18 atoms): 269 to 379 s each on 8 vCPUs (AMD EPYC, Intel Xeon).", "relaxations with the learned potential PET-MAD, 3 runs (18 atoms): 27 to 41 s each on 8 vCPUs (AMD EPYC, Intel Xeon).", "a film's single points in VASP, in r²SCAN+rVV10, r²SCAN, PBEsol and the LDA, with Bader's charges by critic2 (18 atoms): 409 s on 8 vCPUs (AMD EPYC).", "a film's one-shot HSE06 single point in VASP, after one in r²SCAN+rVV10 (18 atoms): 167 s on 16 vCPUs (AMD EPYC).", "a film's HSE06 single point in VASP, after one in r²SCAN+rVV10 (18 atoms): 775 s on 16 vCPUs (AMD EPYC).", "a crystal's single points in VASP, in r²SCAN+rVV10, r²SCAN, PBEsol and the LDA, with Bader's charges by critic2 (12 atoms): 230 s on 8 vCPUs (AMD EPYC).", "a crystal's one-shot HSE06 single point in VASP, after one in r²SCAN+rVV10, 3 runs (12 atoms): 86 to 197 s each on 8 vCPUs (AMD EPYC).", "a crystal's HSE06 single point in VASP, after one in r²SCAN+rVV10 (12 atoms): 710 s on 16 vCPUs (Intel Xeon).", "a crystal's single points in VASP, in r²SCAN+rVV10, r²SCAN, PBEsol and the LDA, with Bader's charges by critic2, 2 runs (12 atoms): 179 to 240 s each on 16 vCPUs (AMD EPYC).", "a crystal's HSE06 single point in VASP, after one in r²SCAN+rVV10, 2 runs (12 atoms): 1,148 to 1,197 s each on 32 vCPUs (AMD EPYC).", "a crystal's r²SCAN+rVV10 relaxation in VASP, with steps from PET-MAD, 2 runs (12 atoms): 330 to 446 s each on 8 vCPUs (Intel Xeon)."]}